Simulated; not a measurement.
{"subject": "Diffusion of one H adatom on Mo(110)", "series": ["Adatoms on Mo(110), in which the adatom changes", "H adatoms on metals' bcc (110) faces, in which the substrate's metal changes"], "substrate": "The cell has Mo₆₄ and one adatom, in 10.89 × 10.89 Å at 109°, and is 22.2 Å high. It was cut from the bcc crystal (a = 3.143 Å in r²SCAN+rVV10), with close-packed rows along x, and its lowest 32 atoms are held. The clean slab was relaxed in each semilocal method, also from one random shake, which found nothing lower by over 0.02 eV. No other reconstruction was tried, whatever the real face does.", "method": {"r²SCAN+rVV10": "Plane-wave PAW in the DFT code, with a cutoff of 510 eV (the middle of a smooth one), 3 × 3 k-points centred on Γ, Gaussian smearing of 0.15 eV extrapolated to zero, and a dipole correction. Sites and saddles were run without spin, unless a test of each found a lower magnetic state. Each site and saddle is converged to 0.03 eV/Å on DFT's own forces, and each saddle's DFT curvature along its path is negative or nearly zero, unless a doubt says otherwise. Forces had an SCF tolerance of 1e-6 eV an atom, which is looser than the default. Each energy had the default, and the program's search for lower electronic states.", "PBEsol": "Converged in the same way at its own lattice constant (-0.4%), with a cutoff of 510 eV. Its points began at r²SCAN+rVV10's, and it had no search of its own for other sites or paths.", "RPBE": "Converged in the same way at its own lattice constant (+1.0%), with a cutoff of 510 eV. Its points began at r²SCAN+rVV10's, and it had no search of its own for other sites or paths.", "search": "The learned potential PET-MAD-S v1.6.0 and then PET-OMat-S v1.0.0, corrected to this case's 11 r²SCAN+rVV10 points, proposed the structures. From 6 unlike places it found 1 site and traced 3 paths between sites. Exchange with the surface's atoms isn't covered. Every energy here is DFT's, but which sites a saddle joins, and the stability of each point in other directions, rest on that corrected potential.", "left_out": "The energies have no zero-point or thermal part, and no spin–orbit coupling. The cell is neutral, and the surface has no defects but those named."}, "known_errors": ["Against 87 measured barriers on flat faces, mostly of metals, r²SCAN+rVV10's median error is 26% (0.08 eV), more often too high than too low, which misses our mark of 20%. Between cases that share an adatom or a substrate and differ by over 0.1 eV, it has the right order in 169 of 186 pairs, with a mean error of 47% of the mean difference. The measurements have errors too, and those of different laboratories sometimes differ severalfold. On the 67 that all three have, the median errors are 25% in r²SCAN+rVV10, 26% in PBEsol and 19% in RPBE.", "Against 26 measured adsorption energies of metal atoms, nearly all on metals, r²SCAN+rVV10's median error is 26% (0.53 eV; always guessing the measured median gives 15%), and it binds too strongly in 21. That misses our mark of 10%.", "A harder search from other starts, begun on another potential, was made for 24 random cases of this sort. It changed none of 31 barriers by over 0.03 eV, and 2 more had a value in only one of the searches. Rearranged structures are only met by chance, and it met one over 0.1 eV below the usual search's lowest in 1 of those cases. In one its lowest site was 1.6 eV (20%) higher.", "In 15 random cases on flat metals, two more layers with a finer k-mesh and more vacuum changed barriers by a mean of 0.01 eV (2% of their mean size) and at most 0.03 eV, and adsorption energies by a mean of 0.04 eV (1% or less of their mean size) and at most 0.14 eV. In 1 case the larger cell gave no barrier. In one more the two cells' lowest sites were unlike structures, 2.8 eV apart.", "In 11 random cases on flat metals, a wider cell changed barriers by a mean of 0.01 eV (3% of their mean size) and at most 0.07 eV, and adsorption energies by a mean of 0.04 eV (1% of their mean size) and at most 0.11 eV. In one more the two cells' lowest sites were unlike structures, 1.1 eV apart."], "meanings": "An adsorption energy is from the clean slab and the free atom, and is negative where the atom binds. A barrier for hopping is the highest saddle on the lowest route that was found from the adatom's lowest site to a copy of it, less that site's energy. A structure counts as rearranged, and not as a site, if an atom of the slab has left its place, or if the adatom lies over 2 Å below where it would touch the slab from above (by covalent radii).", "energies_eV": {"barrier for hopping, in the easiest direction": {"r²SCAN+rVV10": 0.102, "PBEsol": 0.109, "RPBE": 0.073}, "barrier for hopping, in any other direction": {"r²SCAN+rVV10": 0.19, "PBEsol": 0.183, "RPBE": 0.191}, "adsorption energy": {"r²SCAN+rVV10": -3.141, "PBEsol": -3.166, "RPBE": -2.871}}, "agreement_between_methods": ["The barrier for hopping spans 0.036 eV among these 3 methods, or 38% of their mean size.", "The adsorption energy spans 0.295 eV among these 3 methods, or 10% of their mean size.", "They agree on the sign of each energy that more than one of them gives."], "rates_per_second": {"about": "At 25, 100, 250 and 400 °C, for crossing one copy of that saddle from the site that its barrier counts from, by transition-state theory with no tunnelling or recrossing. Every method takes r²SCAN+rVV10's prefactors, which treat the adatom alone, on a held slab, as a quantum harmonic oscillator. The prefactors haven't been checked against measurements, and an error of 0.1 eV in a barrier changes a rate 49-fold at 25 °C and 5.6-fold at 400 °C.", "hopping, in the easiest direction": {"prefactor": "1.2e13, 1.3e13, 1.3e13, 1.4e13 (from vibrations of 23.7, 24.1 and 35.0 THz at the site, and 35.0 and 38.8 THz across the saddle)", "note": "The barrier is under 3 kT from 25 °C in RPBE, and from 250 °C in r²SCAN+rVV10 and PBEsol. The motion is then no longer by separate hops, and the rate is only a scale.", "r²SCAN+rVV10": "2.3e11, 5.3e11, 1.4e12, 2.4e12", "PBEsol": "1.8e11, 4.3e11, 1.2e12, 2.1e12", "RPBE": "7.2e11, 1.3e12, 2.7e12, 3.9e12", "fastest_over_slowest": "4.1, 3.1, 2.2, 1.9"}, "hopping, in any other direction": {"prefactor": "2.1e13, 2.0e13, 1.9e13, 1.8e13 (from vibrations of 23.7, 24.1 and 35.0 THz at the site, and 30.6 and 36.5 THz across the saddle)", "r²SCAN+rVV10": "1.3e10, 5.4e10, 2.8e11, 6.9e11", "PBEsol": "1.7e10, 6.7e10, 3.2e11, 7.8e11", "RPBE": "1.2e10, 5.2e10, 2.7e11, 6.8e11", "fastest_over_slowest": "1.4, 1.3, 1.2, 1.1"}}, "routes_in_r²SCAN+rVV10": {"barrier for hopping, in the easiest direction": "The route runs along [001]. On the corrected potential the route has 2 moves, of 1.8 and 1.8 Å, and advances by (-1.8, -2.6) Å.", "barrier for hopping, in any other direction": "The route runs across [001]. On the corrected potential the route has 2 moves, of 1.3 and 1.8 Å, and advances by (0.9, -2.6) Å."}, "sites_and_saddles_in_r²SCAN+rVV10": {"lowest site": {"place": "a threefold site", "nearest_neighbours_A": "1 Mo at 1.93, 2 Mo at 2.03", "height_over_the_clean_slab's_outermost_atom_A": 1.12, "most_displaced_atom_of_the_slab": "Mo, by 0.04 Å", "adatom's_Bader_charge_e": -0.5, "adatom's_Hirshfeld_moment_muB": 0.0, "change_in_the_work_function_eV": 0.0, "atoms_around_the_adatom_A": "H 0.00 0.00 0.00; Mo 1.29 -0.91 -1.11; Mo -1.47 -0.88 -1.10; Mo 0.34 1.68 -1.10; Mo -2.40 1.69 -1.12; Mo -0.55 0.39 -3.25; Mo 3.09 1.66 -1.12; Mo -0.54 -3.46 -1.12; Mo 2.18 0.38 -3.25; Mo 0.36 -2.18 -3.25"}, "saddle of the hop in the easiest direction": {"energy_over_the_lowest_site_eV": 0.102, "place": "a short bridge", "nearest_neighbours_A": "2 Mo at 1.89", "height_over_the_clean_slab's_outermost_atom_A": 1.37, "most_displaced_atom_of_the_slab": "Mo, by 0.06 Å", "adatom's_Bader_charge_e": -0.47, "adatom's_Hirshfeld_moment_muB": 0.0, "change_in_the_work_function_eV": 0.01, "adatom's_rough_share_of_the_motion_along_the_path": 1.0, "atoms_around_the_adatom_A": "H 0.00 0.00 0.00; Mo 1.34 -0.04 -1.33; Mo -1.34 0.04 -1.33; Mo 0.45 2.60 -1.39; Mo -0.45 -2.59 -1.39; Mo 2.27 -2.58 -1.38; Mo -2.27 2.58 -1.38; Mo -0.45 1.28 -3.50; Mo 0.45 -1.28 -3.50"}, "saddle of the hop in another direction": {"energy_over_the_lowest_site_eV": 0.19, "place": "a long bridge (the lattice's own site)", "nearest_neighbours_A": "2 Mo at 1.94", "height_over_the_clean_slab's_outermost_atom_A": 1.1, "most_displaced_atom_of_the_slab": "Mo, by 0.03 Å", "adatom's_Bader_charge_e": -0.48, "adatom's_Hirshfeld_moment_muB": 0.0, "change_in_the_work_function_eV": 0.0, "adatom's_rough_share_of_the_motion_along_the_path": 0.95, "atoms_around_the_adatom_A": "H 0.00 0.00 0.00; Mo 0.92 1.31 -1.09; Mo -0.92 -1.31 -1.09; Mo 1.83 -1.29 -1.08; Mo -1.83 1.29 -1.08; Mo 0.00 0.00 -3.24; Mo 0.00 -3.85 -1.10; Mo -3.63 -1.28 -1.10; Mo 3.63 1.28 -1.10; Mo 0.00 3.85 -1.10"}}, "clean_surface": {"work_function_eV": {"r²SCAN+rVV10": 4.75, "PBEsol": 4.72, "RPBE": 4.43}, "top_layer's_d_band_centre_from_the_Fermi_level_eV": {"r²SCAN+rVV10": {"Mo": -0.22}}}, "free_atom": {"moment_muB": {"r²SCAN+rVV10": 1.0, "PBEsol": 1.0, "RPBE": 1.0}}, "run_times": ["r²SCAN+rVV10 relaxation of a bulk metal in the DFT code (1 atoms): 9 s on 8 vCPUs (AMD EPYC).", "r²SCAN+rVV10 relaxation of a clean slab (64 atoms): 388 s on 16 vCPUs (AMD EPYC).", "search for sites and paths on the learned potential PET-MAD-S v1.6.0 (65 atoms): 49 s on 8 vCPUs (Intel Xeon).", "r²SCAN+rVV10 single points that steer the search in the DFT code (65 atoms): 235 s on 16 vCPUs (Intel Xeon).", "search for sites and paths on the learned potential PET-OMat-S v1.0.0, corrected to the DFT points so far, 2 runs (65 atoms): 77 to 81 s each on 8 vCPUs (AMD EPYC, Intel Xeon).", "r²SCAN+rVV10 points that settle a minimum, and its search for lower states, in the DFT code (65 atoms): 774 s on 16 vCPUs (Intel Xeon).", "r²SCAN+rVV10 points that settle a saddle, and its search for lower states, in the DFT code, 2 runs (65 atoms): 586 to 1,744 s each on 16 vCPUs (AMD EPYC, Intel Xeon).", "r²SCAN+rVV10 single point of a clean slab, with the search for lower states, in the DFT code (64 atoms): 464 s on 16 vCPUs (AMD EPYC).", "r²SCAN+rVV10 states of a free atom in the DFT code (1 atoms): 43 s on 8 vCPUs (AMD EPYC).", "r²SCAN+rVV10 single points for the adatom's vibrations in the DFT code, 3 runs (65 atoms): 231 to 511 s each on 16 vCPUs (AMD EPYC, AMD EPYC 9755).", "PBEsol relaxation of a bulk metal in the DFT code (1 atoms): 7 s on 8 vCPUs (AMD EPYC).", "PBEsol relaxation of a clean slab, 2 runs (64 atoms): 19 to 195 s each on 16 vCPUs (AMD EPYC).", "PBEsol single point of a clean slab, with the search for lower states, in the DFT code (64 atoms): 552 s on 16 vCPUs (AMD EPYC).", "PBEsol states of a free atom in the DFT code (1 atoms): 8 s on 8 vCPUs (AMD EPYC).", "PBEsol points that settle a minimum, and its search for lower states, in the DFT code (65 atoms): 557 s on 16 vCPUs (Intel Xeon).", "PBEsol points that settle a saddle, and its search for lower states, in the DFT code, 2 runs (65 atoms): 376 to 656 s each on 16 vCPUs (Intel Xeon, Intel Xeon 6975P-C).", "RPBE relaxation of a bulk metal in the DFT code (1 atoms): 7 s on 8 vCPUs (AMD EPYC).", "RPBE relaxation of a clean slab, 2 runs (64 atoms): 21 to 323 s each on 16 vCPUs (AMD EPYC).", "RPBE single point of a clean slab, with the search for lower states, in the DFT code (64 atoms): 1,022 s on 16 vCPUs (Intel Xeon).", "RPBE states of a free atom in the DFT code (1 atoms): 10 s on 8 vCPUs (AMD EPYC).", "RPBE points that settle a minimum, and its search for lower states, in the DFT code (65 atoms): 507 s on 16 vCPUs (Intel Xeon).", "RPBE points that settle a saddle, and its search for lower states, in the DFT code, 2 runs (65 atoms): 682 to 727 s each on 16 vCPUs (AMD EPYC 9755, Intel Xeon)."]}